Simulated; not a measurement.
{"formula": "Fe3Al2Si3", "space_group": "P-1", "property": "band gap's change with temperature", "method": {"name": "the non-adiabatic theory of Allen, Heine and Cardona, with r²SCAN's electrons and harmonic phonons from displaced atoms in a supercell, and a learned potential's thermal expansion", "program": "VASP 6.6.1, with our DFT code for the Born charges, the electronic permittivity and the expansion's effect on the gap; UPET 0.3.1 for the learned potentials; phonopy 4.13.0 to test the phonons; and our own scripts for the force constants, the longest polar waves, Fröhlich's estimate and the expansion", "known_error": "In our tests on tetrahedral group IV, III–V and II–VI semiconductors, 12 slopes near 300 K were typically 12% off measurement, mostly too gentle, and 15 zero-point shifts 40% off (most against the values in Miglio et al., arXiv:2011.12765), mostly too large in size, but other crystals may err far more: in LiH the method missed nearly all of the gap's measured fall from 0 to 300 K."}, "notes": ["Each shift, and each change of the cell, is from the static crystal, whose atoms are at rest. A band edge's shift is positive upward in energy. The edges' wave vectors are the ground state's, and a real or warm crystal may order its valleys otherwise. Excitons, spin–orbit coupling and the phonons' anharmonicity are left out.", "The thermal expansion is by the quasi-harmonic approximation to first order, in the learned potential PET-OMAD, on a structure that the potential relaxed and DFT didn't. Its strains are put on the cell that is given, and DFT gives their effect on the gap.", "Such potentials' expansions are typically 10 to 20% off measurement, and sometimes far more, and they often err on which axis expands more.", "The phonons were calculated in one supercell, of 128 atoms and with one wave vector for its electrons, and interpolated to a mesh of 18×12×10, with a correction for longer polar waves.", "Fröhlich's binding, αħω, is what the field of the polar phonons alone would give a carrier at its band edge, and is only for comparison. Its mass is the square of the mean of √m over directions and over the edge's bands, a polar phonon's energy from the edge.", "A band edge's k is in the reciprocal vectors of the cell that is given.", "The gap at 300 K is the ground state's gap plus the shift, so it has that gap's error.", "The remaining notes are on the crystal's structure and ground state.", "In an intermetallic compound, boride, carbide or silicide of a transition metal, the gap in r²SCAN can be too wide as well as too narrow."], "caution": "Some of these results are doubtful; see the notes after them.", "structure": {"cell": {"a": 4.561, "b": 6.27, "c": 7.392, "alpha": 101.84, "beta": 106.79, "gamma": 100.59}, "sites": [["Fe", "2i", 0.0392, 0.2913, 0.4143], ["Fe", "2i", 0.1345, 0.3181, 0.0569], ["Fe", "2i", 0.3645, 0.028, 0.2328], ["Al", "2i", 0.0505, 0.6443, 0.272], ["Al", "2i", 0.4135, 0.6749, 0.0511], ["Si", "2i", 0.1802, 0.9771, 0.8876], ["Si", "2i", 0.2752, 0.0411, 0.5322], ["Si", "2i", 0.4582, 0.587, 0.6521]], "relaxed_in": "r²SCAN", "starting_structure": "a measured one from the Crystallography Open Database"}, "values": {"slope_at_300_K_meV_per_K": -0.27, "zero_point_shift_meV": -79, "shift_at_300_K_meV": -125, "change_from_0_to_300_K_meV": -46, "band_gap_at_300_K_in_r²SCAN_eV": 0.29, "by_vibrations_at_a_fixed_lattice": {"slope_at_300_K_meV_per_K": -0.24, "zero_point_shift_meV": -74, "shift_at_300_K_meV": -113}, "by_thermal_expansion": {"slope_at_300_K_meV_per_K": -0.03, "zero_point_shift_meV": -6, "shift_at_300_K_meV": -12}, "valence_edge_at_a_fixed_lattice": {"at": "a point near k = (−0.35, 0.35, 0.05)", "slope_at_300_K_meV_per_K": 0.08, "zero_point_shift_meV": 26, "shift_at_300_K_meV": 39}, "conduction_edge_at_a_fixed_lattice": {"at": "the zone-boundary point k = (0, 0.5, 0)", "slope_at_300_K_meV_per_K": -0.16, "zero_point_shift_meV": -48, "shift_at_300_K_meV": -74}, "frohlich_coupling": {"hole": 0.26, "electron": 0.55}, "frohlich_binding_meV": {"hole": 13, "electron": 28}, "frohlich_mass_m_e": {"hole": 0.65, "electron": 3.0}, "mean_electronic_permittivity": 23.8, "mean_static_permittivity": 44.1, "mean_polar_phonon_meV": 50, "mean_phonon_meV": 39, "rms_displacement_along_one_axis_pm": {"Al": {"0 K": 4.9, "300 K": 7.3}, "Si": {"0 K": 4.5, "300 K": 6.3}, "Fe": {"0 K": 3.5, "300 K": 5.2}}, "volume_change_in_a_learned_potential_percent": {"0 K": 0.6, "300 K": 0.96}, "axes_change_at_300_K_in_a_learned_potential_percent": {"a": 0.22, "b": 0.18, "c": 0.39}}, "measured": ["Measured: band gap 0.18 eV (polycrystal, Arrhenius plot of resistivity)."], "ground_state": {"method": "r²SCAN", "program": "our DFT code", "energy_above_hull_meV_per_atom": 0, "band_gap_eV": 0.41, "magnetic_order": "none"}, "notes_on_the_results": {"notes": ["A second learned potential, PET-MAD, gives its own expansion, likewise of a structure that it relaxed, which moves the gap by −10 meV at 0 K and −19 meV at 300 K, with a slope of −0.051 meV/K.", "Halving that mesh moves the shifts at 0 and 300 K by 2 and 2 meV, and the slope by 0.00 meV/K.", "Another valley lies close to the valence edge, and may shift differently.", "Another valley lies close to the conduction edge, and may shift differently.", "The valence edge's shift was taken 0.05 Å⁻¹ from it, at the nearest point that the sums' meshes hold, which makes it less sure.", "The gap is narrower than any on which the supercell's one wave vector has been tested, so that may screen the vibrations wrongly.", "In VASP's runs for the vibrations, the gap between the wave vectors of the ground state's edges is 0.40 eV before any shift."]}, "run_times": {"this_property": ["Our DFT code, r²SCAN DFPT permittivity and Born charges with their ground state (16 atoms, 240 k-points, further k-points of its own for the field's response): 97 s on 16 vCPUs (AMD EPYC).", "The learned potential PET-OMAD, relaxation, and quasi-harmonic phonons in supercells (16-atom unit cell): 1.9 min on 16 vCPUs (AMD EPYC).", "Our DFT code, r²SCAN single point, 7 runs (16 atoms, 240 k-points): 10 to 14 s each on 16 vCPUs (AMD EPYC), summing to 83 s.", "Our DFT code, r²SCAN single point with band energies, 13 runs (16 atoms): from 6 s (140 k-points, bands at 15 k-points) to 14 s (140 k-points, bands at 85 k-points) on 16 vCPUs (AMD EPYC), summing to 1.9 min.", "The learned potential PET-MAD, relaxation, and quasi-harmonic phonons in supercells (16-atom unit cell): 3.0 min on 16 vCPUs (AMD EPYC)."]}}